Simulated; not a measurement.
{"formula": "SrMgZnSn2", "space_group": "I-4m2", "property": "optical response and colour of a metal", "method": {"name": "r²SCAN", "program": "dft", "known_error": "In our tests on 21 metals, its reflectance near 633 nm missed the measured one by 4 percentage points in the median, but by 19 to 28 in copper, TiN and AuAl₂, and in an earlier test by 38 in VN."}, "notes": ["The spectrum is that of independent particles, without local fields or spin–orbit coupling. The free electrons' damping isn't calculated, but taken as 0.1 eV. The transitions between bands are smeared by 0.1 eV, and their lifetimes, which would smooth peaks and dips, are left out.", "A reflectance is a flat surface's at normal incidence, and the colour is that of its mirror reflection in daylight. They and ε are means over polarisations. The film is free-standing and has that mean ε, and the sunlight is AM1.5G. The sphere is far smaller than the wavelength, and a value for a range is a mean over photon energy. The dip is the lowest clear local minimum from 390 to 750 nm, and its place is only rough.", "The lowest plasmon is taken as the first energy at which ε₁ rises through zero with an ε₂ under 2, or under 5 if that zero is sharp. The strongest peak of energy loss can lie far higher. Over 8 eV ε₁ often grazes zero, so the plasmon can be many eV wide, and another zero could have counted. Its energy hasn't been tested against measurement."], "values": {"unscreened_plasma_energy_of_free_electrons_eV": 2.76, "least_unscreened_plasma_energy_over_polarisations_eV": 2.69, "polarisation_of_plasmon_and_onset": "none, as they are those of the mean ε", "lowest_plasmon_eV": 11.99, "interband_onset_eV": null, "reflectance_percent": {"450 nm": 54, "550 nm": 58, "633 nm": 52, "650 nm": 51}, "permittivity_at_633_nm": {"ε1": 12, "ε2": 24}, "dip_in_reflectance": {"wavelength_nm": 400, "reflectance_percent": 53}, "interband_ε2": {"0.5 eV": 21, "0.75 eV": 11, "1 eV": 11, "1.25 eV": 12, "1.5 eV": 24, "2 eV": 24, "3 eV": 18, "5 eV": 5.4}, "colour_CIELAB": {"L*": 80, "a*": -5, "b*": 2, "C*": 5}, "sunlight_absorbed_by_an_opaque_piece_percent": 49, "daylight_through_a_10_nm_film_percent": 16, "width_of_hyperbolic_range_eV": 0.0, "absorption_of_a_small_sphere_in_water_um2_per_um3": {"400 to 700 nm": 11, "700 to 1350 nm": 3.6}, "mean_interband_ε2_from_800_to_2500_nm": 14}, "structure": {"cell": {"a": 4.683, "c": 12.017}, "sites": [["Sr", "2a", 0, 0, 0], ["Mg", "2c", 0, 0.5, 0.25], ["Zn", "2d", 0, 0.5, 0.75], ["Sn", "4e", 0, 0, 0.3806]], "relaxed_in": "r²SCAN", "starting_structure": "a calculated one from the Alexandria database"}, "ground_state": {"method": "r²SCAN", "program": "dft", "energy_above_hull_meV_per_atom": 56, "magnetic_order": "none"}, "notes_on_the_results": {"notes": ["The free electrons' plasma energy is 2.76 eV (2.8 across c and 2.7 along c). The mean ε₁ first rises through zero at 0.67 eV, but with an ε₂ of 15 that is too damped to count as a plasmon. The lowest zero that is sharp, or has little loss, is the plasmon at 11.99 eV.", "Up to 8 eV, the mean ε₂ of the transitions between bands has a local peak of 29 at 2.2 eV. It is already over 1 at 0.3 eV, the lowest energy that is looked at, so no onset is given. A clear window, in which it stays under 1 just above the plasmon, is looked for only where the plasmon lies under 5 eV.", "At 633 nm, by axis, ε is 17 + 16i across c and 2.0 + 38i along c. Depending on the polarisation, it reflects 46% across c and 63% along c, a contrast of 16 points by the unrounded values.", "The absorption of a small sphere of it in water has no strong, clear peak between 0.5 and 5 eV, but rises to 92 μm² per μm³ by 5 eV. The sphere's plasmon needs ε₁ near −3.5 and a small ε₂.", "From 2.02 eV to 2.51 eV, ε₁ is negative for one polarisation and positive for another, and that is the widest of several such stretches. But to count as hyperbolic it has to be larger in size than ε₂ in both, and no such range is 0.05 eV wide. Within that stretch it comes nearest at 2.32 eV, where ε is 6.7 + 29i across c and −6.1 + 27i along c.", "The remaining notes are on the crystal's structure and ground state.", "The crystal lies 56 meV per atom above another structure of this formula, one from OQMD in space group P4/nmm."]}, "run_times": {"this_property": ["r²SCAN single point with independent-particle optics (5 atoms, 512 k-points, 73 bands, k·p interpolation between the k-points): 1.9 min on 4 vCPUs (Intel Xeon)."]}}